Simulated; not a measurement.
{"formula": "Li5AlO4", "space_group": "Pmmn", "property": "relaxed structure and formation energy", "method": {"name": "r²SCAN", "program": "dft", "known_error": "On oxides and halides in our tests, it missed measured formation enthalpies by 0.07 eV per atom and volumes by 1% on average. Its competing phases and elements may have used any of our builds. Put on one zero, their energies agreed within 0.13 meV per atom in nine of ten, but about one magnetic run in fifty ended in another state."}, "notes": ["A learned potential took the relaxation's first steps, and DFT finished it. No distortion of lower symmetry was looked for, except any that an order of spins or orbitals brings, so the crystal may be unstable against one.", "The hull is built from a list of measured and predicted phases of these elements, in the same method. Most of those were relaxed by a learned potential and then loosely by DFT, which in a few left the potential's cell as it was.", "A label such as Li1 counts that element's sites, in the structure's order.", "The formation energy is relative to bcc Li, fcc Al and O₂ molecules.", "A real form can lie above another if it is made at high pressure or temperature. DFT can also misrank two forms, as r²SCAN puts rutile above anatase, and hcp Co above bcc.", "The gap in r²SCAN is typically 20 to 30% too narrow, by our tests."], "structure": {"origin_choice": 2, "cell": {"a": 6.272, "b": 6.386, "c": 4.594}, "sites": [["Li", "2a", 0.25, 0.25, 0.2062], ["Li", "8g", 0.011, 0.5524, 0.2544], ["Al", "2b", 0.25, 0.75, 0.7752], ["O", "4e", 0.25, 0.5173, 0.9847], ["O", "4f", 0.5133, 0.25, 0.4308]], "relaxed_in": "r²SCAN", "before_relaxation": {"source": "a calculated one from the Materials Project", "space_group": "Pmmn", "origin_choice": 2, "cell": {"a": 6.247, "b": 6.361, "c": 4.574}, "sites": [["Li", "2a", 0.25, 0.25, 0.2051], ["Li", "8g", 0.011, 0.5525, 0.2542], ["Al", "2b", 0.25, 0.75, 0.7752], ["O", "4e", 0.25, 0.5168, 0.9853], ["O", "4f", 0.5128, 0.25, 0.4309]]}}, "values": {"formation_energy_eV_per_atom": -2.391, "energy_above_hull_meV_per_atom": 6, "cohesive_energy_eV_per_atom": 4.67, "band_gap_eV": 5.77, "gap_is_direct": false, "least_direct_gap_eV": 5.8, "density_g_per_cm3": 2.27, "volume_Å3_per_atom": 9.2, "magnetic_order": "none", "dimensions_of_bonding": 3, "is_polar": false, "nearest_neighbours_Å": {"Al–O": 1.76, "Li–O": 1.92}, "neighbours": {"Li1": "4 O (2 at 1.95 and 2 at 1.99 Å) [LiO₄ tetrahedron, angles 106 to 118°]", "Li2": "4 O at 1.92 to 2.10 Å [LiO₄, with angles of 87 to 124°]", "Al": "4 O (2 at 1.76 and 2 at 1.77 Å) [AlO₄ tetrahedron, angles 107 to 115°]", "O1": "1 Al at 1.77 Å and 5 Li (2 at 1.96, 1 at 1.99 and 2 at 2.02 Å)", "O2": "1 Al at 1.76 Å and 5 Li (2 at 1.92, 1 at 1.95 and 2 at 2.10 Å)"}, "shortest_distances_of_other_pairs_Å": {"Li–Li": 2.36, "Li–Al": 2.54}, "lowest_mixture_of_other_formulas": [{"formula": "Li2O", "space_group": "Fm-3m", "share_of_atoms": 0.6, "formation_energy_eV_per_atom": -1.982, "structure_is_from": "the Materials Project"}, {"formula": "LiAlO2", "space_group": "R-3m", "share_of_atoms": 0.4, "formation_energy_eV_per_atom": -2.968, "structure_is_from": "the Materials Project"}], "energy_above_that_mixture_meV_per_atom": -14}, "measured": ["Measured at an unlisted temperature: a = 6.302 Å, b = 6.420 Å and c = 4.620 Å (Hoppe and König, Zeitschrift für anorganische und allgemeine Chemie 430, 211, 1977; COD 1523841). The relaxed volume is 1.6% smaller. Only the cell is compared, since that entry's coordinates are uncertain.", "Measured on Li5AlO4 (phase not stated): density 2.22 g/cm³.", "Measured: volume 9.35 Å³/atom (diffraction).", "Measured: volume 9.36 Å³/atom (diffraction)."], "notes_on_the_results": {"notes": ["Through its 4 O, Li1 shares edges with 4 Li, and corners with 8 Li (Li–O–Li 95 to 113°) and 4 Al. Through its 4 O, Li2 shares edges with 3 Li and 1 Al, and corners with 10 Li (Li–O–Li 82 to 172°) and 2 Al. Through its 4 O, Al shares edges with 4 Li, and corners with 12 Li.", "The crystal lies 6 meV per atom above another structure of this formula, one from the Materials Project in space group Pbca. That structure has a formation energy of −2.396 eV per atom and 9.1 Å³ per atom, and is listed with 80 atoms in its primitive cell. On its own mesh of k-points, that structure's gap is 5.6 eV in r²SCAN. The Materials Project or the COD lists a sample in that space group.", "The relaxed crystal is itself among the listed phases, one from the Materials Project, and the Materials Project or the COD lists a sample in its space group.", "No moments survive from a start with parallel spins.", "The band gap is indirect, from a point near k = (0.15, 0, 0.47) to Γ. The least direct gap lies at Γ. Here k is in the reciprocal axes of the conventional cell."]}, "run_times": {"relaxation_and_ground_state": ["The learned potential PET-MAD, first guess at the structure, which DFT may not use (20 atoms): 10 s on 4 vCPUs (AMD EPYC).", "r²SCAN single point, 2 runs (20 atoms): 10 s (200 k-points) and 12 s (48 k-points, spin-polarised) on 4 vCPUs (AMD EPYC).", "r²SCAN relaxation (20 atoms, 48 k-points, 5 steps): 13 s on 4 vCPUs (AMD EPYC).", "r²SCAN single point with band energies (20 atoms, 48 k-points, bands at 87 k-points): 7 s on 16 vCPUs (AMD EPYC).", "r²SCAN single point with band energies (20 atoms, 48 k-points, bands at 14 k-points): 8 s on 4 vCPUs (AMD EPYC).", "Together these used 5.4 vCPU-minutes."]}}